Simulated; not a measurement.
{"material": "amorphous B₇₅N₁₈H₇ at 2.469 g/cm³", "family": "covalent amorphous films", "design": {"base": "B", "second": "N", "second_percent": 18, "third": "H", "third_percent": 7, "fourth": null, "fourth_percent": 0, "packing": 90}, "nominal_atomic_percent": {"B": 75.0, "H": 7.0, "N": 18.0}, "method": "One cell of this glass, which learned potentials quenched from the melt and DFT then relaxed. One cell's values scatter about the glass's. Springs hindered gas molecules from forming while it was hot, and where there is Si they also hinder any O from bonding to C or H. The density is an input. So fast a quench leaves far more dangling bonds than a real film has, and the composition may really crystallise or unmix. VASP then calculated the cells in r²SCAN+rVV10 at one k-point, without spin. A cell counts as relaxed if no force is over 0.15 eV/Å. A learned potential proposes how the ions follow a strain or a field, and directions in which it slides are pinned. That can leave one cell's modulus a fifth too high. The moduli are Voigt's averages, an upper bound. Neighbours are counted within 0.4 Å of the sum of their covalent radii but not across four-membered rings, and their means are over the atoms other than hydrogen. The mean bond length averages each kind of bond's median, and leaves out bonds to hydrogen. The formation energy is from the elements' crystals and molecules, whose runs had their own cutoff and k-meshes, with no correction. The electrons' responses are plain r²SCAN's. The spectrum is of independent electrons on a finer mesh, with the empty bands raised by HSE06's shift. The index is at 633 nm, from ε∞ in a finite field, with that spectrum's dispersion. A defect's absorption can pull a cell's index below √ε∞.", "check_against_measurements": {"summary": "Against measurements on deposited films, at their measured densities, this method's mean error, and its root-mean-square error in a change, were: Young's modulus 15% high and 31% (9 cases, and 4 with no value); index 31% high and 76% (10 cases, and 7 with no value); dielectric constant κ 4% low and 23% (13 cases, and 1 with no value). Over amorphous materials of all sorts, they were 1% high and 2% for 50 bond lengths, and 1% high and 13% for 53 coordination numbers. The index did no better than predicting no change. No formation energy or thermal conductivity was compared.", "properties": {"Young's modulus": {"bar": "missed, with an error in a change of 31%, against a bar of 22% and 143% for predicting no change", "least_change_taken_as_resolved": "37%"}, "dielectric constant κ": {"bar": "missed, with an error in a change of 23%, against a bar of 15% and 40% for predicting no change", "least_change_taken_as_resolved": "27%"}, "mean bond length": {"bar": "missed, with an error in a change of 2.7% among films, against a bar of 2% and 22% for predicting no change", "least_change_taken_as_resolved": "4%"}, "mean coordination number": {"bar": "missed, with an error in a change of 13% (15% among films), against a bar of 10% and 69% for predicting no change", "least_change_taken_as_resolved": "17%"}}, "failed": {"refractive index": "an error in a change of 76%, against a bar of 3.5% and 18% for predicting no change"}}, "atoms_in_the_cell": {"B": 78, "H": 7, "N": 19}, "density_g_per_cm3": 2.469, "youngs_modulus_gpa": 355.494, "mean_coordination": 4.814, "mean_bond_length_angstrom": 1.679, "formation_energy_ev_per_atom": -0.152, "pressure_gpa": 6.23, "bulk_modulus_gpa": 209.843, "shear_modulus_gpa": 145.976, "hse06_gap_between_levels_at_gamma_ev": 0.904, "failures": ["It gave no response to a field. Its ε∞ was very uneven or far too large, as a level in the gap can make it, and is left out."], "structure_from_the_learned_potential": {"cubic_cell_side_angstrom": 9.089, "positions_angstrom": {"B": [[5.943, 8.132, 7.057], [7.003, 7.865, 4.213], [8.692, 2.947, 8.098], [2.718, 8.896, 8.087], [8.666, 6.482, 2.411], [2.224, 6.298, 6.147], [0.697, 3.429, 2.443], [1.674, 4.775, 3.02], [2.738, 6.126, 8.696], [0.539, 6.4, 5.679], [3.558, 7.712, 1.711], [1.69, 0.498, 2.024], [0.723, 2.293, 5.441], [4.493, 8.709, 0.768], [2.277, 6.939, 1.033], [3.467, 2.739, 3.682], [1.739, 7.119, 4.772], [4.848, 3.075, 7.77], [5.699, 5.673, 4.602], [7.038, 0.79, 8.695], [4.309, 3.672, 4.837], [1.012, 4.914, 6.489], [4.288, 9.043, 6.158], [2.912, 4.679, 5.809], [0.295, 1.454, 7.298], [8.118, 3.769, 2.81], [0.488, 4.517, 8.277], [6.887, 2.618, 2.351], [8.388, 0.0, 0.225], [2.639, 0.275, 5.882], [1.971, 1.147, 7.409], [0.318, 0.078, 4.613], [6.878, 3.54, 4.857], [1.694, 3.618, 5.454], [8.527, 7.042, 6.874], [0.728, 6.215, 3.696], [2.505, 8.675, 0.766], [0.061, 5.541, 0.913], [2.841, 7.208, 7.405], [3.736, 3.305, 6.453], [0.019, 3.884, 5.485], [6.821, 6.19, 9.012], [6.899, 6.821, 6.295], [2.326, 8.839, 3.378], [5.419, 7.431, 8.853], [4.645, 7.625, 3.73], [3.986, 2.024, 5.212], [8.53, 6.252, 8.538], [1.696, 7.64, 8.651], [7.388, 5.617, 7.417], [5.865, 0.437, 2.705], [4.321, 8.217, 7.743], [6.232, 1.441, 6.372], [0.156, 0.846, 1.383], [0.703, 1.737, 2.803], [8.408, 2.612, 6.407], [1.232, 6.123, 1.997], [7.72, 1.197, 4.291], [3.136, 5.979, 4.675], [8.388, 0.033, 7.429], [4.252, 6.491, 8.056], [7.767, 5.083, 1.885], [2.034, 4.006, 8.819], [2.897, 2.65, 8.085], [3.933, 6.291, 0.821], [2.726, 4.239, 4.197], [4.636, 2.123, 1.26], [1.44, 4.451, 1.354], [2.466, 2.104, 6.131], [2.38, 1.891, 2.697], [3.11, 4.089, 1.595], [5.815, 6.271, 7.548], [8.357, 4.244, 7.096], [8.566, 1.748, 0.091], [5.532, 4.429, 1.319], [0.048, 7.838, 8.33], [8.186, 5.706, 4.116], [8.683, 2.485, 1.726]], "H": [[7.133, 8.844, 0.477], [6.33, 1.588, 0.054], [5.338, 4.07, 8.177], [8.158, 7.525, 2.173], [4.289, 1.205, 8.495], [2.783, 4.923, 8.312], [5.862, 2.423, 7.251]], "N": [[3.46, 2.709, 2.105], [6.966, 6.459, 4.734], [7.217, 2.198, 5.524], [5.777, 3.055, 1.585], [4.221, 4.956, 1.353], [5.663, 4.246, 4.71], [6.847, 0.295, 7.257], [1.719, 8.67, 4.818], [0.22, 1.51, 4.255], [4.512, 6.416, 4.448], [3.472, 8.116, 3.105], [5.004, 1.058, 5.698], [6.637, 5.305, 1.068], [6.787, 1.419, 3.153], [5.886, 8.265, 3.438], [8.037, 8.802, 4.548], [8.119, 4.199, 4.381], [5.018, 0.703, 1.573], [4.193, 2.171, 8.807]]}}, "structure_relaxed_by_dft": {"cubic_cell_side_angstrom": 9.089, "positions_angstrom": {"B": [[5.851, 8.136, 6.812], [7.055, 7.858, 4.15], [8.559, 2.862, 8.17], [2.75, 8.853, 8.006], [8.707, 6.466, 2.422], [2.4, 6.287, 6.155], [0.778, 3.257, 2.243], [1.63, 4.654, 2.817], [2.699, 6.096, 8.672], [0.726, 6.417, 6.05], [3.677, 7.744, 1.607], [1.648, 0.466, 1.974], [0.778, 2.264, 5.532], [4.406, 8.886, 0.627], [2.31, 6.912, 1.018], [3.529, 2.747, 3.743], [1.717, 7.0, 4.776], [4.734, 3.258, 7.888], [5.778, 5.693, 4.556], [6.959, 0.794, 8.578], [4.404, 3.745, 4.884], [1.168, 4.879, 6.754], [4.495, 8.929, 6.022], [3.041, 4.713, 5.727], [0.293, 1.378, 7.309], [8.241, 3.733, 2.788], [0.288, 4.56, 8.596], [6.878, 2.614, 2.334], [8.274, 9.034, 0.225], [2.761, 0.086, 5.9], [1.982, 1.131, 7.302], [0.36, 0.038, 4.642], [6.956, 3.55, 4.888], [1.831, 3.587, 5.458], [8.539, 7.052, 6.942], [0.864, 6.091, 3.585], [2.473, 8.678, 0.714], [9.061, 5.572, 0.928], [2.913, 7.239, 7.436], [3.715, 3.307, 6.38], [0.105, 3.942, 5.64], [6.734, 6.227, 0.032], [6.933, 6.844, 6.285], [2.341, 8.738, 3.315], [5.085, 7.339, 0.322], [4.71, 7.636, 3.66], [4.094, 2.06, 5.157], [8.487, 6.193, 8.549], [1.709, 7.624, 8.632], [7.316, 5.63, 7.456], [5.837, 0.47, 2.675], [4.483, 8.157, 7.963], [6.357, 1.298, 6.189], [0.0, 0.69, 1.481], [0.647, 1.603, 2.822], [8.447, 2.604, 6.477], [1.246, 6.113, 1.94], [7.754, 1.195, 4.281], [3.213, 6.026, 4.681], [8.38, 9.008, 7.356], [4.27, 6.469, 8.203], [7.733, 5.117, 1.996], [1.979, 4.19, 8.443], [2.905, 2.78, 7.963], [3.864, 6.205, 0.84], [2.751, 4.269, 4.113], [4.593, 2.193, 1.327], [1.291, 4.323, 1.011], [2.569, 2.032, 6.041], [2.086, 2.059, 2.073], [3.142, 4.193, 2.064], [5.797, 6.543, 7.632], [8.249, 4.208, 7.23], [8.432, 1.702, 0.162], [5.489, 4.461, 1.402], [0.039, 7.792, 8.412], [8.184, 5.623, 3.925], [8.57, 2.349, 1.782]], "H": [[6.994, 8.833, 0.387], [6.153, 1.507, 8.993], [4.95, 4.334, 8.304], [8.217, 7.538, 2.283], [4.302, 1.36, 8.487], [3.007, 4.908, 8.297], [5.653, 2.797, 7.258]], "N": [[3.393, 2.702, 2.241], [7.054, 6.443, 4.659], [7.271, 2.23, 5.557], [5.752, 3.089, 1.607], [4.168, 4.954, 1.51], [5.75, 4.27, 4.717], [6.873, 0.272, 7.14], [1.757, 8.588, 4.779], [0.278, 1.501, 4.31], [4.58, 6.423, 4.386], [3.548, 8.131, 3.027], [5.076, 1.096, 5.67], [6.575, 5.367, 1.181], [6.756, 1.474, 3.192], [5.949, 8.259, 3.343], [8.068, 8.813, 4.519], [8.223, 4.16, 4.414], [4.981, 0.784, 1.559], [4.077, 2.287, 8.854]]}}, "run_times": ["melt and quenches on learned NEPs in LAMMPS, and an anneal on PET-MAD-S 1.6, 6 runs (104 to 108 atoms): 5,794 to 6,267 s each on 4 vCPUs (AMD EPYC).", "r²SCAN+rVV10 relaxation in VASP, 6 runs (104 to 108 atoms): 342 to 1,065 s each on 16 vCPUs (AMD EPYC, Intel Xeon).", "r²SCAN response to a field in VASP, 4 runs (104 to 108 atoms): 637 to 1,008 s each on 16 vCPUs (AMD EPYC, Intel Xeon).", "r²SCAN+rVV10 force constants in VASP, 4 runs (104 to 108 atoms): 433 to 744 s each on 16 vCPUs (AMD EPYC, Intel Xeon).", "r²SCAN+rVV10 elastic constants in VASP, 6 runs (104 to 108 atoms): 621 to 1,127 s each on 16 vCPUs (AMD EPYC).", "HSE06 levels in VASP, 4 runs (104 to 108 atoms): 39 to 69 s each on 16 vCPUs (AMD EPYC, Intel Xeon).", "r²SCAN optical spectrum in VASP, 4 runs (104 to 108 atoms): 127 to 228 s each on 16 vCPUs (Intel Xeon)."]}